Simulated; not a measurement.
{"formula": "HoWO4Cl", "space_group": "C2/m", "property": "electronic permittivity and Born charges", "method": {"name": "HSE06 perturbation theory, with the ions held, on the structure from r²SCAN", "program": "our DFT code", "known_error": "In our tests of HSE06 on 19 crystals without moments, the electronic permittivity was typically 2% from the measured one, and at worst 35% too low, but no tested crystal had 4f in the core."}, "notes": ["The indices and the reflectance, at normal incidence, hold well below the gap and above the vibrations, and the polarisability is by Clausius and Mossotti's relation. A single permittivity is a mean over directions, and the single index and the reflectance follow from the mean electronic permittivity. The principal indices are listed lowest first, and the birefringence is their spread.", "Tensors have x along a and y in the plane of a and b, and a Born tensor is that of the atom at its site's listed position, with a row for each direction of the field. An element's sites are numbered in the structure's order.", "The structure's stability wasn't tested in HSE06.", "The values leave out spin–orbit coupling.", "The remaining notes are on the crystal's structure and ground state.", "Ho is calculated as trivalent, with its 4f electrons held in the core, so their moment and levels are left out. Its PAW file is pslibrary's, regenerated with an added f projector that was set by agreement with VASP.", "The gap in r²SCAN is usually too narrow, but the 4f levels that are left out, above all Pr's and Tb's, can really lie inside a wide gap, and make the real one narrower still.", "The ground state's values with spin–orbit coupling are our DFT code's without it, plus the changes that VASP finds in r²SCAN, since our DFT code can't add it with our PAW files that hold 4f electrons in the core."], "structure": {"cell": {"a": 10.225, "b": 7.21, "c": 6.825, "beta": 107.63}, "sites": [["Ho", "4i", 0.2231, 0, 0.1132], ["W", "4i", 0.3631, 0, 0.7329], ["O", "4i", 0.297, 0, 0.4638], ["O", "4i", 0.4556, 0, 0.1937], ["O", "8j", 0.201, 0.3087, 0.1556], ["Cl", "4i", 0.0095, 0, 0.7648]], "relaxed_in": "r²SCAN", "starting_structure": "a calculated one from the Materials Project"}, "values": {"electronic_permittivity": 3.24, "refractive_index": 1.8, "principal_refractive_indices": [1.745, 1.815, 1.84], "birefringence": 0.095, "reflectance_below_the_gap": 0.082, "electronic_polarisability_Å3_per_formula_unit": 12.2, "electronic_permittivity_tensor": [[3.36, 0, 0.04], [0, 3.04, 0], [0.04, 0, 3.32]], "born_charges_e": [{"site": "Ho", "mean": 4.44, "tensor": [[4.71, 0, 0.08], [0, 4.2, 0], [0.08, 0, 4.39]]}, {"site": "W", "mean": 4.47, "tensor": [[4.53, 0, 0.16], [0, 4.09, 0], [-0.03, 0, 4.78]]}, {"site": "O1", "mean": -1.85, "tensor": [[-0.77, 0, -0.26], [0, -0.72, 0], [-0.25, 0, -4.06]]}, {"site": "O2", "mean": -1.9, "tensor": [[-3.73, 0, -0.91], [0, -0.74, 0], [-0.71, 0, -1.23]]}, {"site": "O3", "mean": -1.99, "tensor": [[-1.58, 0.84, 0.56], [0.84, -3.04, -0.78], [0.59, -0.56, -1.35]]}, {"site": "Cl", "mean": -1.18, "tensor": [[-1.59, 0, -0.18], [0, -0.76, 0], [-0.28, 0, -1.18]]}]}, "ground_state": {"method": "r²SCAN", "program": "our DFT code", "energy_above_hull_meV_per_atom": 0, "magnetic_order_without_4f_moments": "none"}, "run_times": {"this_property": ["Our DFT code, HSE06 single point (14 atoms, 12 k-points): 33 s on 16 vCPUs (AMD EPYC).", "Our DFT code, HSE06 DFPT permittivity and Born charges with their ground state (14 atoms, 12 k-points): 2.9 min on 16 vCPUs (AMD EPYC).", "Together these used 55 vCPU-minutes."]}}